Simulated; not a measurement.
{"formula": "Sr3Zn3Si2", "space_group": "Cmcm", "property": "relaxed structure and formation energy", "method": {"name": "r²SCAN", "program": "dft", "known_error": "On alloys and other crystals with few anions or none in our tests, it missed measured formation enthalpies by 0.05 eV per atom and volumes by 1.5% on average. Its competing phases and elements may have used any of our builds. Put on one zero, their energies agreed within 0.13 meV per atom in nine of ten, but about one magnetic run in fifty ended in another state."}, "notes": ["A learned potential took the relaxation's first steps, and DFT finished it. No distortion of lower symmetry was looked for, except any that an order of spins or orbitals brings, so the crystal may be unstable against one.", "The hull is built from a list of measured and predicted phases of these elements, in the same method. Most of those were relaxed by a learned potential and then loosely by DFT, which in a few left the potential's cell as it was.", "The states at the Fermi level are averaged over about 0.1 eV.", "A label such as Sr1 counts that element's sites, in the structure's order.", "The formation energy is relative to fcc Sr (ferromagnetic in r²SCAN, unlike the real metal; the moments lower that metal by about 8 meV per Sr atom), hcp Zn and diamond Si.", "Our list of phases has no other structure of this formula, so none was compared."], "values": {"formation_energy_eV_per_atom": -0.388, "energy_above_hull_meV_per_atom": 56, "cohesive_energy_eV_per_atom": 2.78, "band_gap_eV": 0.0, "states_at_fermi_level_per_eV_per_atom": 0.44, "unenhanced_sommerfeld_coefficient_mJ_per_K2_per_mol_of_atoms": 1.04, "density_g_per_cm3": 4.16, "volume_Å3_per_atom": 25.71, "magnetic_order": "none", "dimensions_of_bonding": 3, "is_polar": false, "nearest_neighbours_Å": {"Zn–Si": 2.46, "Sr–Zn": 3.14, "Sr–Si": 3.24}, "neighbours": {"Sr1": "5 Zn (2 at 3.14, 2 at 3.26 and 1 at 3.44 Å), 4 Si at 3.24 Å and 4 Sr at 4.13 Å", "Sr2": "4 Si (2 at 3.29, 1 at 3.35 and 1 at 3.45 Å), 7 Zn at 3.31 to 3.53 Å and 2 Sr at 4.13 Å", "Zn1": "2 Si at 2.63 Å (115° apart) and 7 Sr (2 at 3.26, 1 at 3.44 and 4 at 3.53 Å)", "Zn2": "2 Si at 2.46 Å, 1 Zn at 2.55 Å and 6 Sr at 3.14 to 3.43 Å", "Si": "3 Zn (2 at 2.46 and 1 at 2.63 Å) and 6 Sr at 3.24 to 3.45 Å"}, "lowest_mixture_of_other_formulas": [{"formula": "SrZnSi", "space_group": "P6_3/mmc", "share_of_atoms": 0.625, "formation_energy_eV_per_atom": -0.519, "structure_is_from": "the Materials Project"}, {"formula": "SrZn2", "space_group": "Imma", "share_of_atoms": 0.25, "formation_energy_eV_per_atom": -0.246, "structure_is_from": "the Materials Project"}, {"formula": "Sr2Si", "space_group": "Pnma", "share_of_atoms": 0.125, "formation_energy_eV_per_atom": -0.463, "structure_is_from": "the Materials Project"}], "energy_above_that_mixture_meV_per_atom": 56}, "structure": {"cell": {"a": 4.263, "b": 11.81, "c": 16.341}, "sites": [["Sr", "4c", 0, 0.0506, 0.25], ["Sr", "8f", 0, 0.349, 0.0901], ["Zn", "4c", 0, 0.7594, 0.25], ["Zn", "8f", 0, 0.0718, 0.0582], ["Si", "8f", 0, 0.3608, 0.6148]], "relaxed_in": "r²SCAN", "before_relaxation": {"source": "a calculated one from the Alexandria database", "space_group": "Cmcm", "cell": {"a": 4.296, "b": 11.837, "c": 16.411}, "sites": [["Sr", "4c", 0, 0.0564, 0.25], ["Sr", "8f", 0, 0.3521, 0.0906], ["Zn", "4c", 0, 0.7672, 0.25], ["Zn", "8f", 0, 0.075, 0.0575], ["Si", "8f", 0, 0.3563, 0.6143]]}}, "notes_on_the_results": {"notes": ["No lower state came from starting with parallel spins."]}, "run_times": {"relaxation_and_ground_state": ["The learned potential PET-MAD, first guess at the structure, which DFT may not use (16 atoms): 12 s on 4 vCPUs (AMD EPYC).", "r²SCAN single point, 2 runs (16 atoms): 19 s (96 k-points, light settings) and 45 s (24 k-points, spin-polarised) on 4 vCPUs (AMD EPYC).", "r²SCAN single point, 3 runs (16 atoms): from 12 s to 30 s (both of those: 96 k-points, spin-polarised, light settings) on 16 vCPUs (AMD EPYC), summing to 55 s.", "r²SCAN relaxation (16 atoms, 120 k-points, 6 steps): 20 s on 16 vCPUs (AMD EPYC).", "r²SCAN single point with band energies (16 atoms, 120 k-points, bands at 130 k-points): 23 s on 16 vCPUs (AMD EPYC).", "Together these used 31 vCPU-minutes."]}}